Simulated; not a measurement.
{"formula": "Ti3NbO8", "space_group": "P2/m", "property": "surface energy and work function", "of": {"face": "(1 0 -2)", "termination": "O, with O at 0.10 Å and Ti3NbO4 at 1.38 Å beneath it as cut"}, "method": {"name": "r²SCAN+U (U = 1.4 eV on Ti) on a slab", "program": "dft", "known_error": "In our r²SCAN tests on four faces of Fe and Ni, work functions were 0.25 to 1.0 eV too low, and Fe's mean surface energy matched measurement; other magnets' are untested. No slab in those tests had a U."}, "notes": ["The slab was started in the crystal's magnetic order, and no other was tried at the face.", "The surface stress is rough: in our test on one face of a metal, it went from 0.8 to 1.9 N/m with the mesh and the thickness.", "The cut breaks 10.2 Ti–O (1.97 to 2.01 Å) bonds per nm², for the two new faces together.", "With a U, the d or f electrons at a face may have several states, and no other was sought.", "The remaining notes are on the crystal's structure and ground state.", "r²SCAN+U can choose the wrong magnetic order, or give one to a crystal that really has none."], "caution": "The crystal's structure or ground state is in some doubt; see the notes after the results.", "values": {"surface_energy_J_per_m2": 0.67, "work_function_eV": 4.73, "tensile_surface_stress_averaged_over_directions_N_per_m": 1.3, "outer_atoms_move_out_from_slab_middle_A": {"O": -0.01}}, "structure": {"cell": {"a": 4.66, "b": 2.983, "c": 9.328, "beta": 90.57}, "sites": [["Ti", "1a", 0, 0, 0], ["Ti", "2n", 0.496, 0.5, 0.759], ["Nb", "1c", 0, 0, 0.5], ["O", "2m", 0.2992, 0, 0.6553], ["O", "2m", 0.3103, 0, 0.1498], ["O", "2n", 0.1906, 0.5, 0.903], ["O", "2n", 0.2102, 0.5, 0.3974]], "relaxed_in": "r²SCAN+U (U = 1.4 eV on Ti)", "starting_structure": "a calculated one from the Materials Project", "slab": {"atoms": 48, "thickness_A": 13.3, "surface_cell": {"a": 2.98, "b": 13.12, "gamma": 90.0}}}, "ground_state": {"method": "r²SCAN+U", "program": "dft", "energy_above_hull_meV_per_atom": 17, "magnetic_order": "ferromagnetic", "kind_of_order_is_decided_in_this_method": false}, "notes_on_the_results": {"notes": ["The slab is bare and stoichiometric. A learned potential (PET-OMat) chose its cut and starting positions, from which r²SCAN+U relaxed it. A reconstruction may have been missed, and no other thickness was tried.", "The remaining notes are on the crystal's structure and ground state.", "Another structure of this formula, one from the Materials Project in space group C2/m, lies 10 meV per atom below the crystal.", "The magnetic order is undecided, since the lowest states are too close to rank with confidence.", "The ground state's Fermi level lies about 0.6 eV above a gap of about 2.1 eV, with 1 electron between them for every 12 atoms.", "The crystal comes out as a metal with its U, which suits insulators: a U favours moments, and an order of charges or orbitals that would open a gap can be missed."]}, "run_times": {"this_property": ["The learned potential PET-OMat, first guess at the structure, which DFT may not use (12 atoms): 9 s on 4 vCPUs (AMD EPYC).", "The learned potential PET-OMat, screening and relaxations of candidate slabs, 3 runs (at most 96 atoms): from 71 s (1 face) to 4.7 min (14 faces) on 16 vCPUs, summing to 7.1 min.", "r²SCAN+U relaxation in a fixed cell, 4 runs (spin-polarised, cell with vacuum): from 84 s (24 atoms, 104 k-points, 6 steps) to 3.0 min (36 atoms, 52 k-points, 11 steps) on 16 vCPUs (AMD EPYC), summing to 7.9 min.", "r²SCAN+U single point, 7 runs (spin-polarised): from 37 s (12 atoms, 1,596 k-points) to 1.9 min (24 atoms, 228 k-points, cell with vacuum) on 16 vCPUs (AMD EPYC), summing to 9.2 min.", "Together these used 6.5 vCPU-hours.", "These runs were for 4 cuts of its faces together."]}}